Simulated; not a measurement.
{"stack_from_the_bottom_up": "Ir(111) | about 5 Å of melt-quenched TiN | Ir(111)", "subject": "The electrical resistance and the adhesion of a thin melt-quenched film between two conductors, as at the floor of a via in a chip's wiring.", "series": ["Conductors on both sides of about 5 Å of melt-quenched TiN (what changes is the conductor)", "Films of melt-quenched TiN between two crystals of Ir(111) (what changes is the film's thickness)"], "method": {"structure": "Plane-wave PAW r²SCAN in our DFT code, at 0 K, with a smooth cutoff centred on 570 eV and no spin–orbit coupling. The slab has 154 atoms and 77 Å², with vacuum beyond it and a dipole correction. Its crystals share one plane lattice, at which each bulk was relaxed along the normal. Each lead's outer planes keep that bulk's spacing, and the upper ones move as one block. The rest was relaxed with 12 k-points in the plane and 0.2 eV of Gaussian smearing, without spin.", "search": "The film's atoms were placed at random and heated to 4750 K between frozen leads, at a chosen density, on the learned potential PET-MAD-XS. It was cooled at once or within up to 7 ps (with every mass set to 40 u), and then briefly warmed to 700 K with the leads and its thickness free. Of 45 such quenches, PET-MAD picked the lowest that kept both leads whole and were nowhere much ordered, or else the least ordered. r²SCAN relaxed 3, which can order one further, and its lowest is given. So they're small samples of a very fast quench, chosen against order, and neither the film's lowest form nor a deposited film.", "resistance": "Landauer transmission at zero bias between two semi-infinite perfect crystals, from plane-wave PAW DFT in our DFT code, in r²SCAN, PBEsol, LAK (the meta-GGA of Lebeda, Aschebrock and Kümmel) and PBEsol+SOC (with spin–orbit coupling), all on one structure. The junction's potential comes from a slab of 274 atoms, with about 15 Å or more of each crystal, k-points that span 38 Å or more, a Gaussian smearing of 0.1 eV and no search for lower electronic states. Each crystal's potential comes from a bulk run of its own. The plane waves fade out smoothly around 570 eV in r²SCAN, 480 eV in PBEsol, 570 eV in LAK and 480 eV in PBEsol+SOC. The conductance per area, G, is averaged over the electrons' energies at 300 K, with the atoms at rest, and is summed over 74 inequivalent k-points in r²SCAN, on a fixed mesh of 12×12. With G₁ and G₂ the perfect crystals' ballistic conductances, the specific resistance is 1/G − (1/G₁ + 1/G₂)/2, a formula that takes the arriving electrons' directions to be randomised. 1 fΩ m² is 10⁻¹⁵ Ω m².", "adhesion": "The stack is parted at the weakest rigid cut that was found, which may run through the film, along one of its faces or just inside a lead. The rigid work of separation leaves each half's atoms as they were. The potentials ranked 71 partings, and r²SCAN their best 3. The relaxed work is the same cut's, and is lowered by any energy that the quenched film frees by rearranging, so that cut or another may relax to much less. The whole film is also parted rigidly from each lead, which strips off any of its light atoms that have bonded to that lead, and can leave one with no neighbour. Each half keeps the stack's plane lattice, and for the relaxed work was shaken and relaxed by r²SCAN, with no search for reconstructions. The energies are single points with 24 k-points and 0.15 eV of smearing, extrapolated to none, each with a search for lower electronic states, which tries other magnetic orders in r²SCAN only. PBEsol and RPBE use r²SCAN's structures, scaled evenly to their own mean volume of the two leads."}, "checks_and_errors": {"resistance": "This method missed its lab check. On sharp joins of 27 pairs of elemental metals, the main method differed from the resistances measured in cold, mostly sputtered multilayers by a factor of 1.8 on average, with 16 too high, and several off by over threefold. A magnet counted by a quarter of the sum of its two spins' resistances. Without the 4 pairs that mix most in those samples the mean factor was 1.6. Where two pairs' measurements differ by over 75%, it ordered them rightly 83% of the time. Through a layer of h-BN it was many orders of magnitude under the one measurement, whose transferred sheet may not have been in clean contact. We found no usable measurement for a conducting liner, a residue or a compound's join. As a second code, SIESTA with TBtrans repeated 88 of our smaller junctions in PBEsol, on the same structures and by the same formula. Of those, 53 had a liner or residue, and 81 were drawn at random. It gave no result on 2 more. It hadn't finished 2 more. Our DFT code's whole resistance differed from SIESTA's by a median 1.9%, and by at most 17%.", "adhesion": "Works of adhesion missed our lab check, on 12 similar pairs, nearly all with Cu. Clean cells at 0 K differed from the measurements, most of which were made hot, by 99% of their size on average (10 too high).", "our_tests_of_these_stacks": "In 12 stacks without a quenched film, longer leads with refined k-points moved the resistance by under 4%, but by 9% through graphene, and in eight denser k-points moved the work by under 1%. The other samples show how much the arrangement matters. No wider repeat or slower quench was tried.", "limits": "Each sample is one small periodic patch, whose atoms are at rest. Semilocal functionals can make an oxide or a nitride conduct too well."}, "layers_in_r²SCAN": {"lower Ir": {"crystal": "fcc", "surface_cells": 12, "principal_strains_in_the_plane_percent": [0.0, 0.0], "strain_along_the_normal_percent": 0.0}, "TiN": {"atoms": {"Ti": 17, "N": 17}, "atoms_per_nm2": 44.3, "range_of_their_heights_A": 4.34}, "upper Ir": {"crystal": "fcc", "surface_cells": 12, "principal_strains_in_the_plane_percent": [0.0, 0.0], "strain_along_the_normal_percent": 0.0, "least_angle_between_its_closest_rows_and_those_of_the_crystal_below_deg": 0, "orientation": "the lower lead's"}}, "resistance": {"by_method": {"r²SCAN": {"specific_resistance_fOhm_m2": 3.44, "conductance_per_fOhm_m2": 0.2522, "perfect_crystal's_ballistic_conductance_per_fOhm_m2": 1.9, "percent_of_channels_reflected": 86.8, "change_in_the_resistance_on_every_other_k_point_percent": 0.2}, "PBEsol": {"specific_resistance_fOhm_m2": 3.01, "conductance_per_fOhm_m2": 0.2834, "perfect_crystal's_ballistic_conductance_per_fOhm_m2": 1.93, "percent_of_channels_reflected": 85.3, "change_in_the_resistance_on_every_other_k_point_percent": -0.2}, "LAK": {"specific_resistance_fOhm_m2": 3.75, "conductance_per_fOhm_m2": 0.2334, "perfect_crystal's_ballistic_conductance_per_fOhm_m2": 1.86, "percent_of_channels_reflected": 87.5, "change_in_the_resistance_on_every_other_k_point_percent": -0.3}, "PBEsol+SOC": {"specific_resistance_fOhm_m2": 3.01, "conductance_per_fOhm_m2": 0.281, "perfect_crystal's_ballistic_conductance_per_fOhm_m2": 1.81, "percent_of_channels_reflected": 84.5, "change_in_the_resistance_on_every_other_k_point_percent": 0.3}}, "range_across_methods_as_percent_of_their_mean": 22.4, "what_it_adds_to_a_via_of_10_by_10_nm_in_r²SCAN_ohm": 34.4}, "adhesion": {"the weakest cut": {"rigid_work_of_separation_J_m2": {"r²SCAN": 4.21, "PBEsol": 4.59, "RPBE": 3.42}, "relaxed_work_of_separation_J_m2": {"r²SCAN": 3.93, "PBEsol": 4.32, "RPBE": 3.19}, "where": "The cut leaves the film whole, and tears 12 Ir from the upper lead (whose planes have 12).", "work_functions_of_the_relaxed_faces_in_r²SCAN_eV": {"lower half": 5.1, "upper half": 5.53}}, "lower Ir | TiN": {"rigid_work_of_parting_the_whole_film_from_that_lead_J_m2": {"r²SCAN": 4.54, "PBEsol": 4.69, "RPBE": 3.72}}, "TiN | upper Ir": {"rigid_work_of_parting_the_whole_film_from_that_lead_J_m2": {"r²SCAN": 4.59, "PBEsol": 4.74, "RPBE": 3.73}}}, "other_samples": [{"upper_lead's_orientation": "turned by 180° about the normal from the given form's", "r²SCAN_energy_over_the_given_form_J_m2": 0.071, "r²SCAN_specific_resistance_fOhm_m2": 6.83, "r²SCAN_rigid_work_of_separation_J_m2": 4.07, "r²SCAN_relaxed_work_of_separation_J_m2": 2.59, "notes": ["The film is disordered, apart from any layering.", "The cut parts the whole film cleanly from the upper lead.", "As the halves relaxed, 16 of the film's 34 atoms moved by over 0.5 Å, and the furthest went 1.8 Å."]}, {"upper_lead's_orientation": "turned by 180° about the normal from the given form's", "r²SCAN_energy_over_the_given_form_J_m2": 0.108, "r²SCAN_specific_resistance_fOhm_m2": 4.29, "r²SCAN_rigid_work_of_separation_J_m2": 3.91, "r²SCAN_relaxed_work_of_separation_J_m2": 2.66, "notes": ["The film is disordered, apart from any layering.", "The cut parts the whole film cleanly from the lower lead.", "As the halves relaxed, 12 of the film's 34 atoms moved by over 0.5 Å, and the furthest went 1.5 Å."]}], "with_copper_for_comparison": {"Cu(111) | about 5 Å of melt-quenched TiN | Cu(111)": {"specific_resistance_fOhm_m2": {"r²SCAN": 2.39, "PBEsol": 2.23, "LAK": 2.48}, "rigid_work_of_separation_J_m2": {"r²SCAN": 1.71, "PBEsol": 1.89, "RPBE": 1.11}, "notes": ["The cut parts the whole film cleanly from the upper lead."]}}, "bonds_and_charges_in_r²SCAN": {"TiN": {"its_atoms": {"Ti": {"atoms": 17, "mean_bader_charge_e": 1.82}, "N": {"atoms": 17, "mean_bader_charge_e": -1.51}}, "their_neighbours": {"N-N": {"shortest_A": 2.44}, "N-Ti": {"shortest_A": 1.87, "within_2.59_A": {"for_each_atom": 4.1, "mean_A": 2.07}}, "N-Ir": {"shortest_A": 1.97, "within_2.54_A": {"for_each_atom": 0.6, "mean_A": 2.09}}, "Ti-N": {"shortest_A": 1.87, "within_2.59_A": {"for_each_atom": 4.1, "mean_A": 2.07}}, "Ti-Ti": {"shortest_A": 2.73, "within_3.48_A": {"for_each_atom": 6.5, "mean_A": 3.07}}, "Ti-Ir": {"shortest_A": 2.4, "within_3.43_A": {"for_each_atom": 2.9, "mean_A": 2.83}}}, "the_leads'_atoms_that_it_touches_beyond_that_range": {"Ir": {"atoms": 24, "mean_bader_charge_e": -0.22}}}, "the leads' deeper relaxed planes": {"lower Ir": {"Ir": {"atoms": 24, "mean_bader_charge_e": 0.0}}, "upper Ir": {"Ir": {"atoms": 24, "mean_bader_charge_e": 0.0}}}, "net_bader_charge_e_per_nm2": {"lower Ir": -4.0, "TiN": 6.9, "upper Ir": -2.9}}, "notes": ["The film is disordered, apart from any layering: in its most ordered slice of 16 heavy atoms, the strongest Bragg peak off the normal has 0.72 of a lattice's amplitude, against 0.62 for random places.", "Of its 17 N atoms, the lower lead bonds to 4 and the upper to 4. So its formula is only what was put in, and its own metal has less N to itself than in bulk TiN.", "As the halves relaxed, none of the film's 34 atoms moved by over 0.5 Å, and the furthest went 0.2 Å."], "structure": {"about": "The relaxed slab. Its first 24 atoms and its next 24 are perfect crystal, which the lower and the upper lead continue.", "cell_A": [[9.4182, 0.0, 0.0], [-4.7091, 8.1564, 0.0], [0.0, 0.0, 38.0]], "atoms_A": [["Ir", -3.139, 5.438, 8.72], ["Ir", 1.57, 0.0, 8.72], ["Ir", 1.57, 2.719, 8.72], ["Ir", 1.57, 5.438, 8.72], ["Ir", 6.279, 0.0, 8.72], ["Ir", 6.279, 2.719, 8.72], ["Ir", -0.785, 4.078, 8.72], ["Ir", -0.785, 6.797, 8.72], ["Ir", 3.924, 1.359, 8.72], ["Ir", 3.924, 4.078, 8.72], ["Ir", 3.924, 6.797, 8.72], ["Ir", -0.785, 1.359, 8.72], ["Ir", -3.924, 6.797, 6.5], ["Ir", 0.785, 1.359, 6.5], ["Ir", 0.785, 4.078, 6.5], ["Ir", 0.785, 6.797, 6.5], ["Ir", 5.494, 1.359, 6.5], ["Ir", 5.494, 4.078, 6.5], ["Ir", -1.57, 5.438, 6.5], ["Ir", 3.139, 0.0, 6.5], ["Ir", 3.139, 2.719, 6.5], ["Ir", 3.139, 5.438, 6.5], ["Ir", 7.849, 0.0, 6.5], ["Ir", -1.57, 2.719, 6.5], ["Ir", 4.517, 7.086, 29.258], ["Ir", -0.192, 1.648, 29.258], ["Ir", -0.192, 4.367, 29.258], ["Ir", -0.192, 7.086, 29.258], ["Ir", 4.517, 1.648, 29.258], ["Ir", 4.517, 4.367, 29.258], ["Ir", -2.547, 5.726, 29.258], ["Ir", 2.162, 0.289, 29.258], ["Ir", 2.162, 3.008, 29.258], ["Ir", 2.162, 5.726, 29.258], ["Ir", 6.871, 0.289, 29.258], ["Ir", 6.871, 3.008, 29.258], ["Ir", 5.302, 5.726, 31.478], ["Ir", 0.593, 0.289, 31.478], ["Ir", 0.593, 3.008, 31.478], ["Ir", 0.593, 5.726, 31.478], ["Ir", 5.302, 0.289, 31.478], ["Ir", 5.302, 3.008, 31.478], ["Ir", -1.762, 4.367, 31.478], ["Ir", -1.762, 7.086, 31.478], ["Ir", 2.947, 1.648, 31.478], ["Ir", 2.947, 4.367, 31.478], ["Ir", 2.947, 7.086, 31.478], ["Ir", 7.656, 1.648, 31.478], ["Ir", -0.754, 1.397, 15.272], ["Ir", -0.846, 4.048, 15.301], ["Ir", -0.842, 6.824, 15.355], ["Ir", 3.916, 1.352, 15.46], ["Ir", 3.978, 3.998, 15.331], ["Ir", 3.964, 6.797, 15.462], ["Ir", 1.563, 0.042, 15.274], ["Ir", 1.585, 2.669, 15.408], ["Ir", 1.577, 5.416, 15.34], ["Ir", 6.343, 0.02, 15.512], ["Ir", 6.301, 2.751, 15.48], ["Ir", 6.302, 5.378, 15.54], ["Ir", -1.578, 2.724, 13.095], ["Ir", -1.577, 5.457, 13.157], ["Ir", 3.137, -0.001, 13.089], ["Ir", 3.152, 2.702, 13.138], ["Ir", 3.159, 5.431, 13.176], ["Ir", 7.849, -0.008, 13.172], ["Ir", 0.79, 1.383, 13.083], ["Ir", 0.788, 4.083, 13.131], ["Ir", 0.789, 6.802, 13.195], ["Ir", 5.504, 1.359, 13.161], ["Ir", 5.507, 4.078, 13.127], ["Ir", 5.485, 6.786, 13.138], ["Ir", -2.359, 4.079, 10.897], ["Ir", -2.36, 6.794, 10.918], ["Ir", 2.363, 1.356, 10.902], ["Ir", 2.358, 4.085, 10.92], ["Ir", 2.351, 6.797, 10.943], ["Ir", 7.062, 1.354, 10.925], ["Ir", -0.002, 2.729, 10.901], ["Ir", 0.001, 5.447, 10.926], ["Ir", 4.715, 0.0, 10.914], ["Ir", 4.712, 2.711, 10.925], ["Ir", 4.709, 5.435, 10.92], ["Ir", -0.005, 0.0, 10.914], ["Ir", 6.858, 3.06, 22.673], ["Ir", -2.546, 5.757, 22.474], ["Ir", 2.221, 0.244, 22.682], ["Ir", 2.211, 3.078, 22.385], ["Ir", 2.167, 5.726, 22.652], ["Ir", 6.896, 0.314, 22.544], ["Ir", -0.24, 1.671, 22.629], ["Ir", -0.213, 4.382, 22.543], ["Ir", -0.24, 7.057, 22.64], ["Ir", 4.518, 1.693, 22.57], ["Ir", 4.523, 4.304, 22.607], ["Ir", 4.487, 7.068, 22.611], ["Ir", 7.65, 1.658, 24.812], ["Ir", -1.764, 4.396, 24.849], ["Ir", -1.768, 7.09, 24.86], ["Ir", 2.961, 1.657, 24.876], ["Ir", 2.922, 4.347, 24.803], ["Ir", 2.944, 7.109, 24.814], ["Ir", 0.59, 0.278, 24.853], ["Ir", 0.583, 3.002, 24.85], ["Ir", 0.6, 5.726, 24.829], ["Ir", 5.302, 0.287, 24.831], ["Ir", 5.301, 3.007, 24.876], ["Ir", 5.292, 5.719, 24.83], ["Ir", 8.438, 0.296, 27.057], ["Ir", -0.982, 3.005, 27.057], ["Ir", -0.964, 5.713, 27.08], ["Ir", 3.734, 0.284, 27.059], ["Ir", 3.725, 3.018, 27.066], ["Ir", 3.728, 5.728, 27.053], ["Ir", -3.334, 7.085, 27.059], ["Ir", 1.375, 1.648, 27.064], ["Ir", 1.375, 4.358, 27.05], ["Ir", 1.379, 7.084, 27.066], ["Ir", 6.074, 1.646, 27.073], ["Ir", 6.084, 4.371, 27.065], ["Ti", 5.05, 0.187, 20.511], ["N", 3.908, 1.199, 19.221], ["Ti", 5.223, 5.243, 20.323], ["N", 6.955, 0.616, 20.453], ["Ti", -2.374, 4.205, 17.819], ["Ti", 3.762, 2.919, 20.098], ["Ti", 2.433, 1.475, 17.727], ["N", 6.528, 0.115, 17.747], ["N", -1.08, 2.514, 18.503], ["Ti", 2.83, 7.034, 19.548], ["N", 1.377, 1.459, 21.382], ["Ti", 3.514, 4.978, 17.577], ["N", 0.948, 0.554, 18.579], ["Ti", -3.459, 6.984, 17.516], ["N", 1.881, 3.09, 18.927], ["Ti", 0.457, 2.166, 19.8], ["N", 3.798, 0.031, 17.045], ["Ti", 7.176, 2.529, 20.245], ["N", 1.705, 5.382, 17.355], ["N", 0.798, 6.535, 19.749], ["N", 4.529, 7.163, 20.593], ["Ti", -1.036, 5.664, 20.162], ["Ti", 0.465, 3.824, 17.482], ["Ti", 5.311, 1.586, 17.694], ["N", -0.739, 5.172, 18.196], ["N", -2.798, 6.081, 19.15], ["Ti", -3.138, 7.763, 20.285], ["N", 4.024, 6.844, 17.658], ["N", 3.423, 4.983, 19.593], ["Ti", 8.428, 0.763, 17.571], ["N", -0.374, 3.901, 20.561], ["N", 5.653, 3.338, 19.149], ["Ti", 0.389, 6.741, 17.73], ["Ti", 1.549, 4.705, 20.32]]}, "run_times": ["r²SCAN relaxation of a bulk crystal, in our DFT code (1 atoms): 6 s on 8 vCPUs (AMD EPYC).", "r²SCAN relaxation of the bulk crystals on their common plane lattice, in our DFT code (1 atoms): 9 s on 8 vCPUs (AMD EPYC).", "melting and quenching of the film with the learned potentials PET-MAD-XS and PET-MAD (154 atoms): 845 s on 16 vCPUs (AMD EPYC).", "r²SCAN relaxation of the stack, in our DFT code, 3 runs (154 atoms): 541 to 2,292 s each on 32 vCPUs (AMD EPYC, Intel Xeon).", "r²SCAN single point, in our DFT code, 11 runs (74 to 154 atoms): 68 to 198 s each on one H100.", "search for the weakest rigid cut with the learned potentials PET-MAD-XS and PET-MAD, 3 runs (154 atoms): 98 to 131 s each on 16 vCPUs (AMD EPYC).", "r²SCAN single point, in our DFT code, in which at least one calculation stopped for want of memory, 12 runs: 431 to 3,258 s each on 16 vCPUs (AMD EPYC, Intel Xeon, Intel Xeon 6975P-C).", "r²SCAN single point, in our DFT code, 4 runs (80 to 106 atoms): 960 to 3,381 s each on 32 vCPUs (AMD EPYC, Intel Xeon).", "r²SCAN single point, in our DFT code, 10 runs (48 to 60 atoms): 2,494 to 7,429 s each on 16 vCPUs (Intel Xeon, Intel Xeon Platinum 8488C).", "r²SCAN relaxation of one of the parted halves, in our DFT code, 6 runs (48 to 106 atoms): 243 to 1,435 s each on 16 vCPUs (Intel Xeon, Intel Xeon 6975P-C, Intel Xeon Platinum 8259CL, Intel Xeon Platinum 8488C).", "PBEsol relaxation of a bulk crystal, in our DFT code (1 atoms): 5 s on 8 vCPUs (AMD EPYC).", "PBEsol single point, in our DFT code, in which at least one calculation stopped for want of memory, 2 runs: 242 to 430 s each on 16 vCPUs (AMD EPYC, Intel Xeon 6975P-C).", "PBEsol single point, in our DFT code, 4 runs (94 to 154 atoms): 41 to 59 s each on one H100.", "RPBE relaxation of a bulk crystal, in our DFT code (1 atoms): 5 s on 8 vCPUs (AMD EPYC).", "RPBE single point, in our DFT code, in which at least one calculation stopped for want of memory, 2 runs: 239 to 406 s each on 16 vCPUs (AMD EPYC, Intel Xeon 6975P-C).", "RPBE single point, in our DFT code, 3 runs (106 to 154 atoms): 43 to 68 s each on one H100.", "PBEsol single point, in our DFT code, 4 runs (48 to 60 atoms): 441 to 1,782 s each on 16 vCPUs (AMD EPYC, AMD EPYC 9755, Intel Xeon 6975P-C).", "RPBE single point, in our DFT code, 4 runs (48 to 60 atoms): 449 to 1,781 s each on 16 vCPUs (AMD EPYC, Intel Xeon 6975P-C).", "RPBE single point, in our DFT code, 2 runs (94 atoms): 711 to 1,261 s each on 32 vCPUs (AMD EPYC, AMD EPYC 9755).", "PBEsol single point, in our DFT code (94 atoms): 1,071 s on 32 vCPUs (Intel Xeon).", "r²SCAN transmission in our DFT code, 3 runs (274 atoms): 190 to 193 s each on one H100.", "PBEsol transmission in our DFT code (274 atoms): 154 s on one H100.", "LAK transmission in our DFT code (274 atoms): 204 s on one H100.", "transmission in our DFT code, with no result as it ran out of memory: 191 s on one H100.", "PBEsol+SOC transmission in our DFT code, in which at least one calculation stopped for want of memory: 7 s on 32 vCPUs (AMD EPYC).", "PBEsol+SOC transmission in our DFT code (274 atoms): 1,412 s on one H100."]}